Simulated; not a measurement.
{"material": "amorphous SiO₂/largely crystalline HfO₂ with an oxide layer of 75% Y and 25% La", "family": "dipole layers between amorphous silica and largely crystalline hafnia", "design": {"dopant": "Y", "codopant": "La", "share": 25}, "added_cations_1e14_per_cm2": {"La": 1.81, "Y": 5.44}, "method": "Learned potentials made this structure. NEP89 quenched the two films, and PET-MAD relaxed them, and then, with every mass set to 25 u, melted the middle of the stack at 5000 K, held it at 3200 K for 4.5 ps, cooled it to 1400 K in 9 ps and then to 100 K, and relaxed it. r²SCAN at 500 eV (PAW, Γ point, dipole correction) then relaxed it for up to 12 steps, towards 0.12 eV/Å. Atoms tagged 0 stayed where the potentials put them, and those tagged 2 moved as one body. The undoped stacks' and crystalline oxides' values were calculated beforehand in the DFT code, with the same PAW files. A threshold shift is the vacuum step of a blank, which is the same stack with a layer of HfO₂, less this stack's.", "check_against_measurements": "This method missed its check: for six elements, differences between mean shifts were 0.32 V off, where 0.25 was allowed and predicting no change gives 0.44. That supports a large change's direction, and not its size. The other quantities are unchecked. Measured with Y alone, in other stacks: −0.14 V for 0.1 nm of its oxide, and −0.22 V for 0.7 nm (Zheng et al., IEEE Transactions on Electron Devices, 2022).", "limits": "There is no silicon channel, gate metal or fixed charge, and the layer was put at the interface by hand. The potentials have no explicit long-range electrostatics. PET-MAD's energies favour large dipoles more than r²SCAN's do, so it probably exaggerates differences between layers. The slab's free faces can set its gap. The melt's height is fixed by an assumed volume for each oxide, which the added thickness mostly repeats.", "note": "This is one small glass. Its step scatters from glass to glass by 0.6 to 1.2 V, depending on the layer, so only the mean of many is a prediction. A state's shares are as the DFT code divides it among the atoms, and another division would give other shares.", "zero_of_the_shifts": "The blank only adds HfO₂ to HfO₂, which should shift nothing, yet its vacuum step lies 0.26 ± 0.05 V from that of the stack with no layer, for an unknown cause. So the zero of these shifts is unsure by about that much, and those from the blank were mostly more negative than the measured ones.", "threshold_shift_of_all_cells_V": {"mean": -0.357, "standard_error": 0.072, "cells": 128, "mean_from_the_stack_with_no_layer": -0.092}, "r2SCAN": {"vacuum_step_hafnia_less_silica_eV": -2.227, "slab_gap_eV": 3.463, "highest_filled_state_shares": {"Si": 0.04, "O": 0.95, "Hf": 0.0, "Y": 0.01, "La": 0.0}, "lowest_empty_state_shares": {"Si": 0.0, "O": 0.39, "Hf": 0.61, "Y": 0.0, "La": 0.0}, "threshold_shift_V": 0.986, "largest_force_left_eV_per_angstrom": 0.319, "dopants": {"La": {"effective_coordination_number": 3.59, "oxygen_bond_angstrom": 2.348, "share_of_its_oxygens_on_Si": 0.67, "share_of_its_oxygens_on_Hf": 0.33}, "Y": {"effective_coordination_number": 5.5, "oxygen_bond_angstrom": 2.28, "share_of_its_oxygens_on_Si": 0.67, "share_of_its_oxygens_on_Hf": 0.27}}, "Si_O_Si_bridges": 40, "oxygens_on_one_Si": 16, "O_O_bonds": 0}, "structure_from_the_learned_potentials": {"cell_angstrom": [10.5, 10.5, 29.0], "elements": "Si Si O O O O Si Si O Si Si Si O O Si O O O O O Si Si Si O Si Si O O Si Si O Si O O O O O Si Si O O O O O O O O O O O Si O Si O O O Si O O O Si O O O O O O O O Si Si O O O O O Hf Hf Hf O O O Hf O O O O O Hf O Hf O Hf O O O O Hf O O Hf O Hf Hf Hf O O Hf Hf O Hf O O O O O Hf O O O O O Hf Hf Hf O Hf O Hf O O O O O O Hf O O O O O Hf O Hf O Y O O O O O O Y O O Y La Y Y O O La Y O", "tags": "11101110100010000010101010011111000100001110011001001010010111100110010111211111121212222121212112221222111211222212111221212112221111222222112111111111111111111111", "positions_angstrom": [[10.418, 8.714, 13.326], [8.094, 1.055, 9.062], [1.783, 5.945, 9.614], [2.651, 1.291, 7.083], [6.106, 8.882, 13.065], [9.259, 8.327, 14.522], [2.673, 8.725, 14.571], [8.625, 1.405, 5.973], [7.075, 4.436, 11.307], [2.862, 2.906, 7.013], [1.826, 6.92, 8.366], [10.411, 3.842, 5.924], [0.368, 7.61, 12.317], [6.499, 3.457, 7.246], [7.624, 4.631, 7.291], [4.256, 3.054, 6.092], [7.015, 5.874, 6.467], [8.949, 10.359, 5.551], [3.805, 9.915, 14.216], [7.37, 8.236, 5.425], [9.242, 0.843, 11.814], [3.783, 0.12, 7.12], [3.118, 3.759, 10.106], [3.461, 9.398, 6.089], [8.727, 6.756, 14.885], [7.291, 8.768, 8.631], [8.755, 1.414, 7.616], [8.902, 3.744, 14.633], [0.257, 3.36, 11.418], [7.974, 3.922, 10.092], [7.878, 1.351, 12.501], [5.188, 10.147, 13.312], [2.096, 7.242, 5.22], [6.136, 8.044, 7.741], [7.091, 1.838, 5.487], [4.801, 0.435, 11.915], [9.135, 4.276, 6.836], [0.604, 6.722, 5.707], [6.324, 7.329, 6.278], [3.176, 3.6, 8.472], [2.68, 1.715, 12.713], [9.59, 9.995, 12.68], [7.374, 2.397, 9.719], [7.843, 4.937, 8.854], [9.776, 2.42, 5.341], [7.337, 8.008, 10.057], [1.64, 8.466, 9.015], [1.421, 3.504, 6.506], [3.222, 7.095, 7.543], [9.533, 3.697, 10.432], [3.409, 7.758, 6.065], [8.639, 8.682, 7.672], [10.31, 4.428, 14.203], [4.869, 7.239, 5.556], [3.623, 8.166, 10.74], [10.0, 7.893, 5.442], [8.78, 8.806, 6.024], [2.438, 0.026, 10.659], [7.026, 10.352, 8.879], [0.312, 4.461, 12.627], [3.348, 1.111, 11.424], [2.963, 7.386, 13.8], [4.007, 2.361, 10.562], [5.224, 0.85, 6.896], [3.758, 9.966, 8.581], [1.608, 3.327, 10.583], [3.767, 4.923, 10.996], [0.204, 5.249, 5.087], [0.657, 6.54, 7.324], [2.899, 9.219, 9.745], [5.748, 2.313, 6.374], [9.177, 0.617, 10.206], [3.283, 0.428, 18.168], [6.232, 2.456, 20.2], [7.898, 2.408, 23.908], [9.103, 5.748, 19.563], [7.522, 6.193, 18.377], [4.984, 4.14, 19.685], [4.857, 7.592, 19.816], [3.646, 4.335, 18.038], [1.236, 9.433, 14.063], [2.649, 5.912, 23.902], [10.255, 7.524, 19.743], [10.34, 2.411, 23.851], [1.001, 7.426, 18.201], [7.9, 5.906, 23.903], [2.642, 9.412, 23.905], [10.294, 7.663, 21.894], [9.045, 7.66, 23.481], [3.526, 7.437, 18.188], [6.458, 9.408, 22.38], [0.832, 2.411, 20.328], [9.046, 0.657, 23.483], [1.047, 5.862, 20.249], [7.571, 4.154, 22.091], [8.165, 6.364, 16.425], [0.684, 9.48, 19.88], [3.792, 0.659, 23.481], [5.044, 0.658, 21.896], [7.573, 0.655, 22.095], [2.602, 2.449, 17.915], [5.045, 7.657, 21.894], [3.792, 7.66, 23.478], [3.795, 4.16, 23.482], [10.269, 0.829, 19.589], [6.135, 9.345, 20.241], [10.04, 0.934, 15.227], [1.209, 5.912, 22.375], [7.21, 9.431, 18.283], [6.271, 5.97, 20.216], [6.458, 5.906, 22.38], [7.572, 7.659, 22.093], [5.044, 4.158, 21.898], [10.296, 0.659, 21.895], [3.534, 9.236, 19.96], [10.341, 5.912, 23.848], [2.395, 5.794, 18.629], [5.854, 0.488, 18.337], [1.089, 4.124, 18.158], [2.322, 7.663, 22.086], [2.324, 0.662, 22.089], [6.127, 7.638, 18.204], [6.458, 2.405, 22.381], [7.07, 2.234, 18.237], [1.206, 9.412, 22.376], [7.542, 6.332, 13.884], [4.567, 0.53, 19.86], [10.336, 9.412, 23.85], [1.209, 2.411, 22.378], [2.647, 2.412, 23.906], [8.436, 0.464, 18.916], [8.654, 8.092, 18.777], [9.067, 2.932, 18.788], [5.391, 2.547, 17.057], [5.083, 9.408, 23.848], [9.046, 4.156, 23.478], [5.089, 2.408, 23.854], [5.091, 5.912, 23.854], [7.894, 9.408, 23.913], [2.323, 4.161, 22.091], [3.732, 5.802, 20.123], [10.32, 4.111, 19.758], [10.295, 4.157, 21.892], [2.348, 9.06, 18.184], [6.646, 4.367, 18.258], [1.52, 1.386, 14.394], [5.903, 0.774, 14.264], [0.775, 1.297, 17.953], [10.461, 1.904, 12.133], [7.825, 2.056, 16.391], [5.539, 3.676, 13.67], [3.702, 2.414, 19.733], [6.008, 2.579, 12.013], [10.167, 5.97, 14.712], [0.88, 3.514, 15.021], [4.812, 0.674, 16.24], [6.659, 4.132, 15.34], [8.107, 0.157, 14.692], [9.896, 2.616, 16.504], [7.025, 9.743, 16.375], [2.604, 8.99, 16.201], [6.415, 6.961, 11.79], [2.288, 6.636, 11.636], [2.888, 1.862, 16.057]]}, "structure_after_r2SCAN": {"cell_angstrom": [10.5, 10.5, 29.0], "elements": "Si Si O O O O Si Si O Si Si Si O O Si O O O O O Si Si Si O Si Si O O Si Si O Si O O O O O Si Si O O O O O O O O O O O Si O Si O O O Si O O O Si O O O O O O O O Si Si O O O O O Hf Hf Hf O O O Hf O O O O O Hf O Hf O Hf O O O O Hf O O Hf O Hf Hf Hf O O Hf Hf O Hf O O O O O Hf O O O O O Hf Hf Hf O Hf O Hf O O O O O O Hf O O O O O Hf O Hf O Y O O O O O O Y O O Y La Y Y O O La Y O", "tags": "11101110100010000010101010011111000100001110011001001010010111100110010111211111121212222121212112221222111211222212111221212112221111222222112111111111111111111111", "positions_angstrom": [[10.472, 8.602, 13.037], [8.101, 1.04, 9.025], [1.814, 5.91, 9.582], [2.651, 1.291, 7.083], [6.265, 8.848, 12.874], [9.334, 8.237, 14.257], [2.687, 8.641, 14.345], [8.625, 1.405, 5.973], [7.103, 4.36, 11.289], [2.862, 2.906, 7.013], [1.826, 6.92, 8.366], [10.411, 3.842, 5.924], [0.39, 7.424, 12.108], [6.499, 3.457, 7.246], [7.624, 4.631, 7.291], [4.256, 3.054, 6.092], [7.015, 5.874, 6.467], [8.949, 10.359, 5.551], [3.901, 9.723, 13.99], [7.37, 8.236, 5.425], [9.337, 0.772, 11.638], [3.783, 0.12, 7.12], [3.188, 3.722, 10.082], [3.461, 9.398, 6.089], [8.8, 6.696, 14.663], [7.291, 8.768, 8.631], [8.755, 1.414, 7.616], [8.84, 3.72, 14.462], [0.3, 3.304, 11.344], [8.0, 3.878, 10.059], [7.953, 1.239, 12.296], [5.194, 10.013, 13.017], [2.096, 7.242, 5.22], [6.136, 8.044, 7.741], [7.091, 1.838, 5.487], [4.783, 0.241, 11.611], [9.135, 4.276, 6.836], [0.604, 6.722, 5.707], [6.324, 7.329, 6.278], [3.176, 3.6, 8.472], [2.803, 1.634, 12.652], [9.638, 9.844, 12.363], [7.383, 2.369, 9.696], [7.843, 4.937, 8.854], [9.776, 2.42, 5.341], [7.362, 7.979, 10.033], [1.614, 8.454, 8.99], [1.421, 3.504, 6.506], [3.222, 7.095, 7.543], [9.568, 3.639, 10.37], [3.409, 7.758, 6.065], [8.639, 8.682, 7.672], [10.301, 4.332, 14.108], [4.869, 7.239, 5.556], [3.591, 8.156, 10.718], [10.0, 7.893, 5.442], [8.78, 8.806, 6.024], [2.338, 0.017, 10.58], [7.026, 10.352, 8.879], [0.34, 4.385, 12.558], [3.349, 1.043, 11.296], [2.971, 7.224, 13.72], [4.047, 2.306, 10.485], [5.224, 0.85, 6.896], [3.758, 9.966, 8.581], [1.681, 3.302, 10.573], [3.877, 4.886, 10.942], [0.204, 5.249, 5.087], [0.657, 6.54, 7.324], [2.866, 9.206, 9.71], [5.748, 2.313, 6.374], [9.293, 0.608, 10.041], [3.25, 0.472, 17.789], [6.09, 2.391, 19.848], [7.814, 2.372, 23.505], [9.081, 5.716, 19.202], [7.47, 6.186, 18.107], [4.862, 4.097, 19.166], [4.79, 7.617, 19.418], [3.591, 4.495, 17.5], [1.305, 9.352, 13.683], [2.564, 5.876, 23.498], [10.208, 7.496, 19.36], [10.256, 2.375, 23.448], [0.93, 7.461, 17.817], [7.816, 5.87, 23.5], [2.558, 9.376, 23.502], [10.21, 7.627, 21.491], [8.961, 7.624, 23.077], [3.452, 7.526, 17.835], [6.374, 9.372, 21.977], [0.736, 2.368, 19.94], [8.962, 0.621, 23.08], [1.001, 5.85, 19.853], [7.487, 4.118, 21.688], [8.173, 6.388, 16.165], [0.656, 9.465, 19.527], [3.708, 0.623, 23.078], [4.96, 0.622, 21.493], [7.489, 0.619, 21.691], [2.694, 2.536, 17.428], [4.96, 7.621, 21.491], [3.708, 7.624, 23.074], [3.71, 4.124, 23.079], [10.243, 0.802, 19.173], [6.126, 9.288, 19.847], [9.838, 0.712, 14.874], [1.124, 5.876, 21.971], [7.145, 9.381, 17.891], [6.208, 5.948, 19.816], [6.374, 5.87, 21.976], [7.488, 7.623, 21.689], [4.96, 4.122, 21.494], [10.211, 0.623, 21.492], [3.516, 9.308, 19.607], [10.257, 5.876, 23.445], [2.323, 5.856, 18.202], [5.858, 0.44, 17.973], [1.103, 4.104, 17.818], [2.238, 7.627, 21.683], [2.239, 0.626, 21.686], [6.063, 7.606, 17.806], [6.373, 2.369, 21.978], [7.049, 2.208, 18.016], [1.122, 9.376, 21.972], [7.625, 6.265, 13.646], [4.49, 0.658, 19.438], [10.252, 9.376, 23.447], [1.125, 2.375, 21.974], [2.563, 2.376, 23.503], [8.413, 0.458, 18.435], [8.582, 8.08, 18.476], [9.02, 2.886, 18.414], [4.99, 2.572, 17.317], [4.999, 9.372, 23.445], [8.961, 4.12, 23.075], [5.005, 2.372, 23.451], [5.007, 5.876, 23.451], [7.809, 9.372, 23.51], [2.239, 4.125, 21.688], [3.677, 5.78, 19.675], [10.319, 4.085, 19.348], [10.211, 4.121, 21.489], [2.272, 9.151, 17.887], [6.664, 4.344, 17.847], [1.456, 1.234, 14.183], [5.886, 0.755, 13.845], [0.732, 1.215, 17.534], [10.543, 1.822, 12.04], [7.387, 2.07, 16.066], [5.497, 3.599, 13.557], [3.502, 2.506, 19.423], [6.017, 2.437, 11.951], [10.229, 5.88, 14.602], [0.77, 3.312, 14.926], [4.967, 0.825, 15.895], [6.622, 4.362, 15.117], [7.979, -0.197, 14.191], [9.631, 2.337, 16.144], [6.896, 9.679, 15.979], [2.443, 9.027, 15.906], [6.351, 6.787, 11.57], [2.346, 6.525, 11.582], [2.997, 1.813, 15.62]]}, "run_times": ["melt and quench of 2 cells with the learned potential PET-MAD, 64 runs (164 atoms): 2,254 to 5,238 s each on 4 vCPUs (AMD EPYC, Intel Xeon).", "r²SCAN relaxation, 128 runs (164 atoms): 128 to 759 s each on 16 vCPUs (AMD EPYC, Intel Xeon).", "HSE06 single point, 4 runs (164 atoms): 476 to 512 s each on 16 vCPUs (AMD EPYC)."]}